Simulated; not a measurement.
{"formula": "NaMg2AlF8", "space_group": "Cmmm", "property": "electric field gradients and quadrupole couplings", "method": {"name": "r²SCAN", "program": "dft", "known_error": "In our tests on 74 crystals, 83 quadrupole couplings of various elements lay typically 10% from the measured ones, and within 25% four times in five, though small ones can be far off."}, "notes": ["The gradients are for atoms at rest. Vzz is the tensor's principal value of largest size. A coupling is the size of eQVzz/h, for the isotope's tabulated quadrupole moment Q (Stone, IAEA, INDC(NDS)-0833, 2021). A site's number counts its element's sites in the structure's order.", "The remaining notes are on the crystal's structure and ground state.", "The gap of a halide in r²SCAN is typically 25 to 35% too narrow, by our tests."], "caution": "Some of these results are doubtful; see the notes after them.", "structure": {"cell": {"a": 6.438, "b": 6.59, "c": 6.225}, "sites": [["Na", "2a", 0, 0, 0], ["Mg", "4l", 0, 0.5, 0.2484], ["Al", "2d", 0, 0, 0.5], ["F", "4i", 0, 0.3181, 0], ["F", "4j", 0, 0.2859, 0.5], ["F", "8o", 0.1958, 0, 0.2953]], "relaxed_in": "r²SCAN", "starting_structure": "a calculated one from the Alexandria database"}, "values": {"sites": {"Na": {"Vzz_1e21_V_per_m2": -1.77, "asymmetry": 0.89, "isotope": "23Na", "quadrupole_coupling_size_MHz": 4.44, "highest_NQR_line_MHz": 2.5}, "Mg": {"Vzz_1e21_V_per_m2": 0.81, "asymmetry": 0.47, "isotope": "25Mg", "quadrupole_coupling_size_MHz": 3.88, "highest_NQR_line_MHz": 1.12}, "Al": {"Vzz_1e21_V_per_m2": 1.57, "asymmetry": 0.16, "Vzz_axis": "along b (towards a neighbouring F)", "isotope": "27Al", "quadrupole_coupling_size_MHz": 5.58, "highest_NQR_line_MHz": 1.66}, "F1": {"Vzz_1e21_V_per_m2": 4.19, "asymmetry": 0.1}, "F2": {"Vzz_1e21_V_per_m2": 7.84, "asymmetry": 0.91}, "F3": {"Vzz_1e21_V_per_m2": 8.31, "asymmetry": 0.21}}}, "ground_state": {"method": "r²SCAN", "program": "dft", "energy_above_hull_meV_per_atom": 32, "magnetic_order": "none"}, "notes_on_the_results": {"notes": ["By Löwdin's projections, Al's p orbital along the axis of Vzz holds 0.37 electrons, and the two across it 0.37 each on average. These counts move charge from anions to cations, so they compare only between sites with like neighbours, and to about 0.03 electron. In our tests an imbalance of under 0.2 electron followed the gradient poorly.", "Where the asymmetry is near 1, Vzz's sign and axis say little."]}, "run_times": {"this_property": ["r²SCAN single point with electric field gradients (12 atoms, 300 k-points): 15 s on 4 vCPUs (Intel Xeon).", "r²SCAN single point (12 atoms, 300 k-points): 16 s on 4 vCPUs (Intel Xeon).", "Together these used 2.1 vCPU-minutes."]}}